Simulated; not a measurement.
{"formula": "VS2", "space_group": "P6_3/mmc", "property": "relaxed structure and formation energy", "method": {"name": "r²SCAN+rVV10", "program": "dft", "known_error": "On layered crystals in our tests, it missed measured formation enthalpies by 0.08 eV per atom and volumes by 1.9% on average. Its competing phases and elements may have used any of our builds. Put on one zero, their energies agreed within 0.13 meV per atom in nine of ten, but about one magnetic run in fifty ended in another state."}, "notes": ["The hull is built from a list of measured and predicted phases of these elements, in the same method. Most of those were relaxed by a learned potential and then loosely by DFT, which in a few left the potential's cell as it was.", "In our tests the cohesive energies of 22 transition metals missed by 0.4 eV per atom on average, and a compound carries its elements' errors in proportion.", "The formation energy is relative to bcc V and orthorhombic S₈.", "r²SCAN+rVV10 can choose the wrong magnetic order, or give one to a crystal that really has none."], "caution": "Some of these results are doubtful; see the notes after them.", "structure": {"cell": {"a": 3.177, "c": 12.077}, "sites": [["V", "2b", 0, 0, 0.25], ["S", "4f", "1/3", "2/3", 0.1275]], "relaxed_in": "r²SCAN+rVV10", "before_relaxation": {"source": "a guess, made by putting other elements into a known structure and scaling its cell", "space_group": "P6_3/mmc", "cell": {"a": 3.348, "c": 12.222}, "sites": [["V", "2b", 0, 0, 0.25], ["S", "4f", "1/3", "2/3", 0.1212]]}}, "values": {"formation_energy_eV_per_atom": -1.05, "energy_above_hull_meV_per_atom": 14, "cohesive_energy_eV_per_atom": 4.75, "band_gap_eV": 0.09, "gap_is_direct": false, "least_direct_gap_eV": 0.77, "density_g_per_cm3": 3.62, "volume_Å3_per_atom": 17.59, "magnetic_order": "antiferromagnetic", "kind_of_order_is_decided_in_this_method": true, "net_moment_μB_per_formula_unit": 0.0, "dimensions_of_bonding": 2, "is_polar": false, "nearest_neighbours_Å": {"V–S": 2.36}, "neighbours": {"V": "6 S at 2.36 Å and 6 V at 3.18 Å [VS₆ trigonal prism]", "S": "3 V at 2.36 Å"}, "lowest_mixture_of_other_formulas": [{"formula": "V5S8", "space_group": "C2/m", "share_of_atoms": 0.722, "formation_energy_eV_per_atom": -1.218, "structure_is_from": "the Materials Project"}, {"formula": "VS4", "space_group": "C2/c", "share_of_atoms": 0.278, "formation_energy_eV_per_atom": -0.661, "structure_is_from": "the Materials Project"}], "energy_above_that_mixture_meV_per_atom": 14}, "notes_on_the_results": {"notes": ["DFT reaches this structure both by itself and after a learned potential has taken the relaxation's first steps. No distortion of lower symmetry was looked for, except any that an order of spins or orbitals brings, so the crystal may be unstable against one.", "Through its 6 S, V shares edges with 6 V.", "The strongest bonds, judged by their lengths, form layers, and the shortest contact between those is S–S at 3.58 Å.", "Another structure of this formula, one built by analogy with a form of TaS₂, in space group R3m, is level with the crystal, and has nearly the same volume.", "The band gap is indirect, from A to a point near k = (0.41, 0, 0). The least direct gap lies at H. Here k is in the reciprocal axes of the conventional cell.", "Calculated moments can open a gap as narrow as this crystal's in one that is really a metal, as r²SCAN's do in TaSe₂, though a real gap may also be wider."]}, "run_times": {"relaxation_and_ground_state": ["The learned potential PET-OMat, first guess at the structure, which DFT may not use (6 atoms): 12 s on 4 vCPUs (AMD EPYC).", "r²SCAN+rVV10 single point, 5 runs (6 atoms): from 6 s (576 k-points, light settings) to 14 s (576 k-points, spin-polarised, light settings) on 4 vCPUs (Intel Xeon), summing to 55 s.", "r²SCAN+rVV10 single point, 7 runs (spin-polarised, light settings): from 4 s to 19 s (both of those: 12 atoms, 288 k-points) on 16 vCPUs, summing to 86 s.", "r²SCAN+rVV10 relaxation, 4 runs (6 atoms, spin-polarised): from 8 s (243 k-points, 3 steps) to 32 s (162 k-points, 8 steps) on 4 vCPUs, summing to 73 s.", "r²SCAN+rVV10 relaxation, 3 runs (6 atoms, spin-polarised): from 7 s (432 k-points, 6 steps) to 12 s (1,024 k-points, 6 steps) on 16 vCPUs (AMD EPYC), summing to 27 s.", "r²SCAN+rVV10 single point with band energies, 2 runs (6 atoms, 1,024 k-points, spin-polarised): 6 s (bands at 34 k-points) and 13 s (bands at 124 k-points) on 16 vCPUs (AMD EPYC).", "Together these used 45 vCPU-minutes."]}}